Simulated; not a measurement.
{"formula": "Er3Pt", "space_group": "Pnma", "property": "electric field gradients and quadrupole couplings", "method": {"name": "r²SCAN", "program": "our DFT code", "known_error": "These runs use our DFT code's usual PAW data, as the ground state did."}, "notes": ["The gradients are for atoms at rest. Vzz is the tensor's principal value of largest size. A site's number counts its element's sites in the structure's order.", "Spin–orbit coupling is left out, which can move the gradients at and beside Pt. In our tests it moved some heavy elements' by next to nothing, and Bi's in Bi₂Se₃ by over half.", "We haven't compared a gradient at Pt with measurement, so the known error doesn't cover it.", "The gradients are those of the magnetic state, whose order, uneven filling of the orbitals or slight distortion can give a site a gradient or an asymmetry that the structure's symmetry forbids. Where it makes a site's atoms differ, the largest is given.", "In our tests on five metals of lanthanides with 4f in the core, each relaxed in both codes, our DFT code's and VASP's gradients at atoms other than the lanthanide and Pt differed by up to a quarter, and small ones and their asymmetries by more.", "The remaining notes are on the crystal's structure and ground state.", "Er is calculated as trivalent, with its 4f electrons held in the core, so their moment and levels are left out. Its PAW file is pslibrary's, regenerated with an added f projector that was set by agreement with VASP.", "The ground state's values with spin–orbit coupling are our DFT code's without it, plus the changes that VASP finds in r²SCAN, since our DFT code can't add it with our PAW files that hold 4f electrons in the core."], "caution": "The crystal's structure or ground state is in some doubt; see the notes after the results.", "values": {"sites": {"Er1": {"Vzz_1e21_V_per_m2": null}, "Er2": {"Vzz_1e21_V_per_m2": null}, "Pt": {"Vzz_1e21_V_per_m2": 27.9, "asymmetry": 0.52, "Vzz_axis": "along a"}}}, "structure": {"cell": {"a": 6.964, "b": 9.492, "c": 6.385}, "sites": [["Er", "4c", 0.0266, 0.25, 0.1316], ["Er", "8d", 0.176, 0.0618, 0.6808], ["Pt", "4c", 0.3856, 0.25, 0.95]], "relaxed_in": "r²SCAN", "starting_structure": "a calculated one from the Materials Project"}, "ground_state": {"method": "r²SCAN", "program": "our DFT code", "energy_above_hull_meV_per_atom": null, "magnetic_order_without_4f_moments": "ferromagnetic", "kind_of_order_is_decided_in_this_method": false}, "notes_on_the_results": {"notes": ["In 10²¹ V/m², Vzz comes out as −14.5 (asymmetry 0.14) at Er1 and +11.7 (asymmetry 0.76) at Er2. That isn't given as a value, since the 4f electrons are frozen as a round shell, which leaves out their own gradient.", "By Löwdin's projections in our DFT code, Pt's d orbitals hold 8.94 electrons, and dxy + dx²−y² − (dxz + dyz)/2 − dz² is +0.02, with z along the axis of Vzz. These counts move charge from anions to cations, so they compare only between sites with like neighbours, and to about 0.03 electron. A positive imbalance makes Vzz more positive, but uneven p orbitals, which aren't counted, often outweigh it.", "The gradient at Pt is what is left of large parts that cancel.", "The remaining notes are on the crystal's structure and ground state.", "The magnetic order is undecided, since the lowest states are too close to rank with confidence. DFT often gives a metal weak moments, outside its 4f shells, that the real one lacks, so this one's may not be real.", "We don't give the energy above the hull, which is in doubt."]}, "run_times": {"this_property": ["Our DFT code, r²SCAN single point with electric field gradients (16 atoms, 480 k-points, spin-polarised): 4.9 min on 16 vCPUs (Intel Xeon).", "Our DFT code, r²SCAN single point with electric field gradients on a coarser k-mesh as a check (16 atoms, 240 k-points, spin-polarised): 3.2 min on 16 vCPUs (Intel Xeon).", "Our DFT code, r²SCAN single point (16 atoms, 240 k-points, spin-polarised): 98 s on 16 vCPUs (AMD EPYC).", "Together these used 2.6 vCPU-hours."]}}